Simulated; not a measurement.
{"formula": "Ba2CrSbO6", "space_group": "Fm-3m", "property": "refractive index and optical absorption", "method": {"name": "r²SCAN+U by independent particles, moved to HSE06's gap, without excitons, local fields, phonons or spin–orbit coupling", "program": "dft", "known_error": "We have no test on magnets, and in our tests on 54 other crystals with direct gaps over 1.2 eV, it missed the refractive index measured below the gap by 3% on average."}, "notes": ["In a magnet one shift for all transitions is crude, and those within an ion's own shell, which colour many such crystals, are missing. Its magnetic order, with its orbitals, has less symmetry than the given structure, and so adds to any difference between polarisations. Domains, or warmth, would average that part out. If p, d or f levels of Sb form a band edge, spin–orbit coupling mixes them, which can brighten a weak or forbidden transition, though not one that parity forbids, and can shrink the spread between polarisations.", "The onsets share the error of HSE06's gap. In our tests on 44 magnetic insulators of 3d metals, HSE06 missed the measured gap, mostly an edge of absorption, by 0.7 eV on average, and was usually too wide.", "The remaining notes are on the crystal's structure and ground state.", "In our tests on oxides, the gap in r²SCAN with a U missed measured ones by 0.5 eV on average, and was about as often too wide as too narrow.", "r²SCAN+U can choose the wrong magnetic order, or give one to a crystal that really has none."], "caution": "Some of these results are doubtful; see the notes after them.", "values": {"refractive_index_at_long_wavelengths": 2.04, "electronic_permittivity": 4.18, "refractive_index_at_589_nm": 2.09, "abbe_number": 33, "onset_of_direct_absorption_at_1_per_μm_eV": 4.23, "onset_above_band_gap_eV": 1.3, "onset_of_direct_absorption_at_10_per_μm_eV": 4.89, "direct_absorption_at_589_nm_per_μm": 0, "efficiency_of_an_ideal_solar_cell_0.5_μm_thick_by_direct_absorption_percent": 0.3}, "structure": {"cell": {"a": 8.066}, "sites": [["Ba", "8c", 0.25, 0.25, 0.25], ["Cr", "4a", 0, 0, 0], ["Sb", "4b", 0.5, 0.5, 0.5], ["O", "24e", 0.2523, 0, 0]], "relaxed_in": "r²SCAN+U (U = 1 eV on Cr)", "starting_structure": "a calculated one from the Alexandria database"}, "ground_state": {"method": "r²SCAN+U", "program": "dft", "energy_above_hull_meV_per_atom": 0, "magnetic_order": "antiferromagnetic"}, "notes_on_the_results": {"notes": ["Every transition is moved up by 1.33 eV, which makes the least direct gap 2.93 eV, as in HSE06. That is also its band gap.", "The transition across r²SCAN+U's least direct gap is forbidden or nearly so: its Kane energy 2|p|²/m is under 0.01 eV. The first transition at that point whose mean Kane energy is 1 eV or more lies 1.73 eV higher.", "Direct absorption that is under 1 per μm, but can still matter in a thick piece, begins at the least direct gap of 2.93 eV.", "Some polarisation reaches 1 per μm at 4.07 eV, and at 4.45 eV all of them do, a spread of 0.38 eV.", "Up to 10 eV, the mean ε₂, smoothed, has peaks of 2.6 at 5.3 eV and 5.0 at 7.0 eV.", "Sunlight (AM1.5G) offers 2.3 mA/cm² above the band gap of 2.93 eV, of which a film 500 nm thick on a mirror, with no reflection at its front, absorbs 0.1. With only the radiative loss of a perfect absorber with that gap, a film's efficiency would be 0.3%.", "The order of its spins splits polarisations that the given structure makes alike, so the spread of the onsets is unsure, and the birefringence may owe something to that order."]}, "run_times": {"this_property": ["HSE06 single point (20 atoms, 32 k-points, spin-polarised): 25 s on 16 vCPUs (AMD EPYC).", "r²SCAN+U single point with independent-particle optics, 2 runs (20 atoms, 216 k-points, spin-polarised): 28 s (1 k-point for the optics, 59 empty bands) and 15 min (88 empty bands) on 16 vCPUs (AMD EPYC).", "Together these used 4.2 vCPU-hours."]}}